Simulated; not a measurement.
{"formula": "ZnSe", "space_group": "P6_3mc", "property": "Bader charges", "method": {"name": "r²SCAN, with Bader's analysis of the density", "program": "our DFT code", "known_error": "In our tests on over 100 crystals, our DFT code's and VASP's mean charges of an element differed by 0.01 e in the median, and by about 0.3 e at most, in perchlorates, where our DFT code's match a calculation with all the electrons."}, "notes": ["A Bader charge is not an oxidation state: in a salt it's usually smaller, and in an alloy it also counts how the atoms share the space.", "Our own script averages the atoms' charges, and gives any maximum of the density on a bond between two like atoms of a non-metal or metalloid to those atoms.", "The remaining notes are on the crystal's structure and ground state.", "A crystal with this formula and space group has been made, but this one began from another, predicted structure, and needn't have the same arrangement of atoms.", "The gap in r²SCAN is typically 20 to 30% too narrow, by our tests."], "values": {"mean_charges_e": {"Zn": 0.83, "Se": -0.83}, "mean_basin_volumes_Å3": {"Zn": 14.6, "Se": 30.8}}, "structure": {"cell": {"a": 4.005, "c": 19.65}, "sites": [["Zn", "2a", 0, 0, 0], ["Zn", "2b", "1/3", "2/3", 0.1669], ["Zn", "2b", "1/3", "2/3", 0.8333], ["Se", "2a", 0, 0, 0.1251], ["Se", "2b", "1/3", "2/3", 0.2917], ["Se", "2b", "1/3", "2/3", 0.9581]], "relaxed_in": "r²SCAN", "starting_structure": "a calculated one from the Alexandria database"}, "ground_state": {"method": "r²SCAN", "program": "our DFT code", "energy_above_hull_meV_per_atom": 0, "magnetic_order": "none"}, "run_times": {"this_property": ["Our DFT code, r²SCAN single point with Bader charges (12 atoms, 162 k-points): 25 s on 4 vCPUs (AMD EPYC)."]}}